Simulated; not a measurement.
{"formula": "Li8CdTl3", "space_group": "Cm", "property": "plasma frequency and Fermi velocity", "method": {"name": "r²SCAN", "program": "The DFT code and BoltzTraP2 26.3.1", "known_error": "In our tests on 28 metals, its plasma frequencies missed the measured ones by 13% in the median and were mostly too high, most of all in the magnets Fe and FeSn, at 1.7 and 2.6 times the measured."}, "notes": ["BoltzTraP2 interpolated the bands from 1947 irreducible k-points. The sums over the Fermi surface are at 300 K, without spin–orbit coupling. The plasma frequency is Drude's, unscreened. All electrons are taken to have one mean free path λ, which isn't calculated. Correlations that make electrons heavier are left out."], "values": {"plasma_frequency_eV": 5.09, "rms_fermi_velocity_1e5_m_per_s": 7.69, "resistivity_times_mean_free_path_1e-16_ohm_m2": 15.5, "lowest_plasma_frequency_eV": 4.32, "highest_plasma_frequency_eV": 5.86, "resistivity_times_mean_free_path_along_best_axis_1e-16_ohm_m2": 12.3, "resistivity_times_mean_free_path_along_worst_axis_1e-16_ohm_m2": 19.9}, "structure": {"cell": {"a": 9.399, "b": 9.499, "c": 5.554, "beta": 114.87}, "sites": [["Li", "2a", -0.0039, 0, 0.004], ["Li", "2a", 0.1694, 0, 0.6858], ["Li", "2a", 0.5, 0, 1], ["Li", "2a", 0.6688, 0, 0.6901], ["Li", "4b", 0.0815, 0.2514, 0.3439], ["Li", "4b", 0.4111, 0.2488, 0.6609], ["Cd", "2a", 0.3363, 0, 0.3526], ["Tl", "2a", 0.8383, 0, 0.3657], ["Tl", "4b", 0.2424, 0.2466, 0.9882]], "relaxed_in": "r²SCAN", "starting_structure": "a calculated one from the Alexandria database"}, "ground_state": {"method": "r²SCAN", "program": "dft", "energy_above_hull_meV_per_atom": 11, "magnetic_order": "none"}, "notes_on_the_results": {"notes": ["The plasma frequency is 5.86 eV along b, 4.96 at 6° from a and 4.32 at 6° from the normal to the ab plane, with a root mean square of 5.09. On their own k-mesh, these sums have 0.31 states per eV and atom at the Fermi level.", "The resistivity times λ is 12.3 × 10⁻¹⁶ Ω m² along b, 16.0 at 10° from a and 19.9 at 10° from the normal to the ab plane, with a harmonic mean of 15.5."]}, "run_times": {"this_property": ["r²SCAN single point with band energies, 7 runs (12 atoms, 245 k-points): from 6 s (bands at 108 k-points) to 37 s (bands at 753 k-points) on 16 vCPUs, summing to 2.3 min.", "BoltzTraP2, band interpolation and Boltzmann transport, 4 runs (12 atoms, 6 bands): from 6 s (108 irreducible k-points) to 25 s (1,947 irreducible k-points) on 4 vCPUs (AMD EPYC), summing to 48 s.", "Together these used 39 vCPU-minutes."]}}